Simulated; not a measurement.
{"property": "formation energy and charge levels of a defect in a 2D semiconductor or insulator", "host": "monolayer MoTe₂ (2H)", "formula": "MoTe2", "defect": "In on a site of Mo", "symbol": "In_Mo", "series": ["Atoms on a site of Mo, in monolayer MoTe₂, with what is put in changing", "Monolayers with In on the site of a cation, with the host changing"], "method": "Plane-wave PAW DFT in our DFT code, on a free-standing monolayer that repeats only in its plane, with no symmetry and no vibrations. r²SCAN+rVV10 made 72 rough relaxations in a cell of 36 sites at one k-point, from different sites, remade bonds, random moves and net spins, and from the lowest neutral shapes among 120 relaxations in the learned potential PET-MAD and in another. r²SCAN+rVV10 relaxed the lowest few at each charge in the main cell of 108 sites at Γ, and HSE06, which has no dispersion here, relaxed the lowest few of those, and each charge's shape at the next. r²SCAN+rVV10 also tried HSE06's lowest. rev-vdW-DF2 relaxed only r²SCAN+rVV10's lowest, or failing that HSE06's. Each of these three functionals has its own lattice, which is held. Forces were brought under 0.025 eV/Å. The charges from −2 to +2 were tried. The screened hybrid is a single point on HSE06's structure. It is r²SCAN with a share of exact exchange that follows the sheet's calculated screening, from 5% at short range to 100% at long range. Spin–orbit coupling is only in the values that name it, which are single points with any moment along the normal. Each listed charge's lowest state in the main cell was tested by our DFT code's search for lower electronic states. A charged cell is corrected to a lone defect by our own form of the dielectric-slab correction (after Komsa and others, Phys. Rev. X 4, 031044), with r²SCAN+rVV10's static polarisabilities and the far atoms' potentials.", "lab_check_and_known_error": "This kind missed its lab check for levels, sites and ionisation energies, and passed it for the type of doping. The levels were measured by tunnelling in Mo and W dichalcogenides on substrates, while these sheets are free, and are themselves uncertain by 0.1 to 0.35 eV. With spin–orbit shifts added, HSE06's one-electron levels missed 21 measured depths by 0.30 eV on average (14% of the gap, against a mark of 10%), mostly by being shallower, and ordered 87% of clearly different pairs rightly. Its charge transition levels missed 12 by 0.29 eV (15%), the screened hybrid's by 0.27 (14%), and both ordered only 55% rightly. HSE06 had the measured type of doping in 24 of 26 cases, and the site, shape or spin in 10 of 14, some of them measured on thicker crystals, and two hosts' ionisation energies missed by 3% on average. Before doubtful measurements were set aside those were 25 of 29, 10 of 15 and, for three hosts, 6%. No formation energy was checked against a measurement. In r²SCAN+rVV10, and mostly in Mo and W dichalcogenides, a cell about twice as large moved formation energies and levels by 0.02 eV on average (under 1% of the mean energy or gap), though a shallow carrier's can move by 0.2. In that functional VASP repeated 49 formation energies to 0.02 eV on average (0.7% of their mean size), and 99 levels to under 0.01 eV (0.3% of the gap). In 59 cases from across this kind, a search with three times the starts found an HSE06 state that was over 0.1 eV lower (4% of a typical gap) at 10 of 195 charges, by up to 0.85 eV, though at none in a Mo or W dichalcogenide.", "definitions": "A defect counts as named while its guests stay near their sites and no other atom leaves its own by most of a bond. Other defects of the same atoms, such as swaps, weren't searched in full. Charge transition levels are thermodynamic, between the lowest shapes and spins found at each charge, and include the weakly screened energy of charging a sheet in vacuum. Of the band gaps, only the screened hybrid's and G₀W₀'s have that energy too, so a level just beyond another method's edge (a negative depth) can be inside a free sheet's gap. The screened hybrid's depths can be a few tenths of an eV too large, as its gap is mostly wider than G₀W₀'s and lacks spin–orbit coupling. A substrate or a dielectric would narrow the gap, and make donors and acceptors shallower. A carrier spreads over the cell if its mean weight on the outer half of the atoms is over 60% of that on all. A charge that is only such a carrier isn't counted, and a method that doesn't hold a charge has no value for its levels. A defect that is positive at mid-gap acts as a donor, and one that is negative as an acceptor, while a neutral one may still be a deep trap. There two charges are given where a level lies within 0.1 eV, and a neutral defect's spread carrier counts as given up. The screening length is 2π times the in-plane polarisability. One-electron levels are Kohn–Sham eigenvalues above that method's valence band, aligned by the far atoms with no charge correction. They're among the ten bands on either side of the last filled one, less those that spread over the cell. Without spin or spin–orbit coupling each holds two electrons. HSE06's solid reservoirs have r²SCAN+rVV10's cells, which are scaled to its own minimum unless they hold layers, chains or molecules. In a limit that is rich in one of the host's elements, the monolayer sets the other's, and no further compound is considered. A method in which the monolayer is unstable against its elements has no such limits. Heights count from the bent sheet, and nearest atoms are in Å from the defect's middle, with z along the normal. Moments are Hirshfeld's. A small v is a vacancy.", "notes": ["In_Mo(+1) is counted, in r²SCAN+rVV10 and the runs that start from it, with a net spin of 0 μB.", "In_Mo(+1) has another spin within 0.05 eV in HSE06, so its spin is undecided.", "In_Mo(+1) has its In 0.04 Å from the site in r²SCAN+rVV10, from which rev-vdW-DF2 starts, against HSE06's 0.24.", "In_Mo(0) has another spin within 0.05 eV in HSE06, so its spin is undecided.", "In_Mo(-1) has another spin within 0.05 eV in HSE06, so its spin is undecided.", "In_Mo(-1) has opposed moments in HSE06, which favours them, so it may be a broken-symmetry stand-in for the true spin state. Its largest moment is 0.8 μB there, and 0.6 in r²SCAN+rVV10.", "In_Mo(-1) ended with other moments in rev-vdW-DF2 than it started with.", "In_Mo(-2) has opposed moments in HSE06, which favours them, so it may be a broken-symmetry stand-in for the true spin state. Its largest moment is 0.8 μB there, and 0.6 in r²SCAN+rVV10.", "In HSE06 the level to the charge +2 lies well inside the valence band, and isn't listed.", "In HSE06 the charge -2 is stable over less than 0.15 eV, which is within the method's error."], "host_values": {"lattice_constants_Å": {"HSE06": [3.512], "r²SCAN+rVV10": [3.54], "rev-vdW-DF2": [3.538]}, "bonds_in_HSE06_Å": {"Mo–Te": [2.7]}, "band_gap_eV": {"HSE06": 1.57, "screened hybrid": 1.9, "r²SCAN+rVV10": 1.17, "rev-vdW-DF2": 1.11, "r²SCAN+rVV10 with spin–orbit coupling": 1.04, "G₀W₀ from r²SCAN, on HSE06's structure": 1.67}, "valence_band_from_the_vacuum_eV": {"HSE06": -5.22, "screened hybrid": -5.4, "r²SCAN+rVV10": -5.08, "rev-vdW-DF2": -5.08, "r²SCAN+rVV10 with spin–orbit coupling": -4.95}, "static_screening_length_in_r²SCAN+rVV10_Å": 67.6, "carriers_trapped_by_the_perfect_sheet": {"about": "In the same cells and methods, the sheet with no defect was searched for a pair of holes or of electrons that traps itself, from joined atoms and broken bonds, and in HSE06 for a single carrier, from a few distortions. A positive depth means that they are lower trapped than in the band, and a negative one that the state is metastable. No barrier to trapping was calculated, and none of this was checked against a measurement.", "states": [{"carriers": "an electron", "structure_in_HSE06": "No bond is made or broken. The largest moment is 0.78 μB, on Mo.", "transition": "(0/-1)", "below_the_conduction_band_eV": {"HSE06": -0.06, "screened hybrid": 0.02}}, {"carriers": "two electrons", "structure_in_HSE06": "No bond is made or broken. The largest moment is 0.80 μB, on Mo.", "transition": "(0/-2)", "below_the_conduction_band_eV": {"HSE06": -0.33, "screened hybrid": -0.24}}]}, "formation_energy_eV_per_formula_unit": {"HSE06": -1.0, "r²SCAN+rVV10": -0.66, "rev-vdW-DF2": -0.53}}, "formation_energy_when_neutral_eV": {"from solid In (I4/mmm) and bcc Mo": {"HSE06": 3.18, "r²SCAN+rVV10": 2.88, "rev-vdW-DF2": 3.19}, "on the two limits": "They are lower bounds, since a guest's own compounds with the host's elements may form first, which can raise them by several eV.", "Mo-rich, with In from solid In (I4/mmm)": {"HSE06": 3.18, "r²SCAN+rVV10": 2.88, "rev-vdW-DF2": 3.19}, "Te-rich, with In from solid In (I4/mmm)": {"HSE06": 2.18, "r²SCAN+rVV10": 2.22, "rev-vdW-DF2": 2.66}}, "charge_with_the_Fermi_level_at_mid_gap": {"HSE06": "0 or -1", "screened hybrid": "0", "r²SCAN+rVV10": "0", "rev-vdW-DF2": "0 or -1"}, "charges_stable_within_the_gap": {"HSE06": [0, -1, -2], "screened hybrid": [1, 0, -1, -2]}, "charge_transition_levels": [{"transition": "(+1/0)", "caution": "Some of these results are doubtful; see the notes after them.", "from_the_vacuum_eV": {"HSE06": -5.22, "screened hybrid": -5.21, "r²SCAN+rVV10": -5.22, "rev-vdW-DF2": -5.13, "r²SCAN+rVV10 with spin–orbit coupling": -5.18}, "above_the_valence_band_eV": {"HSE06": 0.0, "screened hybrid": 0.19, "r²SCAN+rVV10": -0.15, "rev-vdW-DF2": -0.05, "r²SCAN+rVV10 with spin–orbit coupling": -0.24}, "below_the_conduction_band_eV": {"HSE06": 1.57, "screened hybrid": 1.71, "r²SCAN+rVV10": 1.32, "rev-vdW-DF2": 1.16, "r²SCAN+rVV10 with spin–orbit coupling": 1.27}, "notes_on_the_results": {"caution": ["At the charge +1, r²SCAN+rVV10 has another shape or spin than HSE06, and rev-vdW-DF2 starts from that."]}}, {"transition": "(0/-1)", "from_the_vacuum_eV": {"HSE06": -4.34, "screened hybrid": -4.28, "r²SCAN+rVV10": -4.32, "rev-vdW-DF2": -4.43, "r²SCAN+rVV10 with spin–orbit coupling": -4.3}, "above_the_valence_band_eV": {"HSE06": 0.88, "screened hybrid": 1.12, "r²SCAN+rVV10": 0.75, "rev-vdW-DF2": 0.65, "r²SCAN+rVV10 with spin–orbit coupling": 0.64}, "below_the_conduction_band_eV": {"HSE06": 0.69, "screened hybrid": 0.79, "r²SCAN+rVV10": 0.42, "rev-vdW-DF2": 0.45, "r²SCAN+rVV10 with spin–orbit coupling": 0.4}}, {"transition": "(-1/-2)", "from_the_vacuum_eV": {"HSE06": -3.78, "screened hybrid": -3.73, "r²SCAN+rVV10": -3.78, "rev-vdW-DF2": -3.81, "r²SCAN+rVV10 with spin–orbit coupling": -3.75}, "above_the_valence_band_eV": {"HSE06": 1.43, "screened hybrid": 1.67, "r²SCAN+rVV10": 1.3, "rev-vdW-DF2": 1.27, "r²SCAN+rVV10 with spin–orbit coupling": 1.19}, "below_the_conduction_band_eV": {"HSE06": 0.14, "screened hybrid": 0.23, "r²SCAN+rVV10": -0.13, "rev-vdW-DF2": -0.16, "r²SCAN+rVV10 with spin–orbit coupling": -0.15}, "notes_on_the_results": {"caution": ["In HSE06 the perfect sheet's own level for trapped electrons is deeper than this one or within 0.2 eV of it, so in this step the defect holds them little better, if at all."]}}], "agreement_of_the_methods": "HSE06, r²SCAN+rVV10 and rev-vdW-DF2 agree on the sign of the formation energy from the elements, and span 0.31 eV, or 10% of the largest. HSE06, screened hybrid, r²SCAN+rVV10 and rev-vdW-DF2 agree on its charge at mid-gap, though a level lies close to there. From the vacuum, the 4 functionals' (+1/0) levels span 0.09 eV, or 6% of HSE06's gap. From the vacuum, the 4 functionals' (0/-1) levels span 0.15 eV, or 10% of HSE06's gap. From the vacuum, the 4 functionals' (-1/-2) levels span 0.08 eV, or 5% of HSE06's gap.", "states": [{"charge": 1, "method": "HSE06", "net_spin_μB": 4, "structure": "One In lies 0.24 Å sideways from a site of Mo, with 6 Te at 2.85 (×4) and 2.96 (×2) Å and 2 Mo at 3.49 Å.", "largest_moments_μB": ["Mo 0.57", "Mo 0.57", "Mo 0.50", "Mo 0.49", "Mo 0.44", "Mo 0.44", "Te 0.32"], "Bader_charges_e": ["In +0.81"], "one_electron_levels_in_the_gap_eV": {"HSE06": ["0.97: up, empty, 73% on Mo, 27% on Te", "1.38: up, empty, 60% on Mo, 39% on Te", "1.43: up, empty, 60% on Mo, 39% on Te", "1.53: up, empty, 59% on Mo, 37% on Te, 5% on In", "0.51: down, empty, 82% on Te, 14% on Mo", "0.97 (×2): down, empty, 70% on Mo, 27% on Te", "1.01: down, empty, 68% on Mo, 30% on Te"], "r²SCAN+rVV10 with spin–orbit coupling": ["0.17 (×2): empty", "0.44 (×2): empty", "0.81 (×2): empty"]}, "charge_correction_eV": 0.64, "nearest_atoms": ["In 0.00 0.00 0.00", "Te 2.11 -1.21 -1.69", "Te 2.12 -1.22 1.69", "Te -1.76 -1.30 -1.83", "Te 0.25 2.18 -1.83", "Te -1.76 -1.30 1.83", "Te 0.25 2.18 1.82", "Mo -3.47 -0.17 0.00", "Mo -1.59 3.10 0.00", "Mo 2.05 3.14 0.00", "Mo -1.69 -3.34 0.00", "Mo 3.95 -0.13 0.00", "Mo 2.09 -3.35 0.00", "Te -3.29 1.90 -1.76"], "next_states_found": [{"higher_by_eV": {"HSE06": 0.03}, "net_spin_μB": 2, "structure": "One In lies 0.25 Å sideways from a site of Mo, with 6 Te at 2.85 (×4) and 2.98 (×2) Å and 2 Mo at 3.47 Å. Its moments are opposed (a broken-symmetry state), so this isn't a true gap between multiplets."}]}, {"charge": 0, "method": "HSE06", "net_spin_μB": 3, "structure": "One In lies on a site of Mo, with 6 Te at 2.90 Å.", "largest_moments_μB": ["Mo 0.52", "Mo 0.52", "Mo 0.52", "Mo 0.52", "Mo 0.52", "Mo 0.52", "Mo 0.20"], "Bader_charges_e": ["In +0.90"], "one_electron_levels_in_the_gap_eV": {"HSE06": ["0.05 (×3): up, filled, 61% on Te, 36% on Mo", "1.00: up, empty, 73% on Mo, 26% on Te", "1.48 (×2): up, empty, 59% on Mo, 40% on Te", "0.09 (×2): down, filled, 79% on Te, 17% on Mo", "1.09 (×3): down, empty, 70% on Mo, 27% on Te"], "r²SCAN+rVV10 with spin–orbit coupling": ["0.54 (×2): empty", "0.59: empty", "0.63: empty"]}, "nearest_atoms": ["In 0.00 0.00 0.00", "Te 1.96 -1.13 1.81", "Te -1.96 -1.13 1.81", "Te -1.96 -1.13 -1.81", "Te 0.00 2.26 -1.81", "Te 1.96 -1.13 -1.81", "Te 0.00 2.26 1.81", "Mo -1.82 3.23 0.00", "Mo 1.89 -3.19 0.00", "Mo 1.82 3.23 0.00", "Mo -1.89 -3.19 0.00", "Mo 3.71 -0.05 0.00", "Mo -3.71 -0.05 0.00"], "next_states_found": [{"higher_by_eV": {"HSE06": 0.04}, "net_spin_μB": 1, "structure": "One In lies on a site of Mo, with 6 Te at 2.90 Å. Its moments are opposed (a broken-symmetry state), so this isn't a true gap between multiplets."}, {"higher_by_eV": {"HSE06": 0.36}, "net_spin_μB": 5, "structure": "One In lies 0.27 Å sideways from a site of Mo, with 6 Te at 2.85 (×4) and 3.00 (×2) Å and 2 Mo at 3.50 Å."}]}, {"charge": -1, "method": "HSE06", "net_spin_μB": 2, "structure": "One In lies on a site of Mo, with 6 Te at 2.89 (×4) and 2.91 (×2) Å.", "largest_moments_μB": ["Mo -0.77", "Mo 0.69", "Mo 0.65", "Mo 0.64", "Mo 0.60", "Mo 0.36", "Mo 0.19"], "Bader_charges_e": ["In +0.91"], "one_electron_levels_in_the_gap_eV": {"HSE06": ["0.11: up, filled, 79% on Te, 17% on Mo", "0.15: up, filled, 79% on Te, 17% on Mo", "0.23: up, filled, 68% on Mo, 30% on Te", "1.13: up, empty, 66% on Mo, 32% on Te", "1.46: up, empty, 59% on Mo, 39% on Te", "0.13 (×2): down, filled, 79% on Te, 17% on Mo", "0.23: down, filled, 67% on Mo, 32% on Te", "1.08: down, empty, 72% on Mo, 25% on Te", "1.27: down, empty, 68% on Mo, 30% on Te"], "r²SCAN+rVV10 with spin–orbit coupling": ["0.01 (×3): filled", "0.04 (×2): filled", "0.22 (×2): filled", "0.57: empty", "0.71: empty", "0.76: empty"]}, "charge_correction_eV": 0.66, "nearest_atoms": ["In 0.00 0.00 -0.01", "Te 1.95 -1.12 -1.82", "Te 1.95 -1.12 1.81", "Te -0.01 2.26 1.81", "Te -0.01 2.26 -1.81", "Te -1.98 -1.12 1.80", "Te -1.99 -1.12 -1.81", "Mo 1.89 -3.17 0.00", "Mo 1.80 3.25 0.00", "Mo -1.92 -3.19 0.00", "Mo 3.72 -0.06 0.00", "Mo -1.79 3.27 0.00", "Mo -3.76 -0.09 0.00"], "next_states_found": [{"higher_by_eV": {"HSE06": 0.02}, "net_spin_μB": 0, "structure": "One In lies on a site of Mo, with 6 Te at 2.88 (×4) and 2.92 (×2) Å. Its moments are opposed (a broken-symmetry state), so this isn't a true gap between multiplets."}, {"higher_by_eV": {"HSE06": 0.03}, "net_spin_μB": 4, "structure": "One In lies on a site of Mo, with 6 Te at 2.90 Å."}]}, {"charge": -2, "method": "HSE06", "net_spin_μB": 1, "structure": "One In lies on a site of Mo, with 6 Te at 2.86 (×2) and 2.90 (×4) Å.", "largest_moments_μB": ["Mo 0.75", "Mo 0.75", "Mo -0.74", "Mo -0.74", "Mo 0.60", "Mo 0.59", "Mo 0.19"], "Bader_charges_e": ["In +0.92"], "one_electron_levels_in_the_gap_eV": {"HSE06": ["0.07: up, filled, 71% on Mo, 28% on Te", "0.22 (×2): up, filled, 79% on Te, 16% on Mo", "0.24 (×2): up, filled, 70% on Mo, 30% on Te", "1.29: up, empty, 57% on Mo, 41% on Te", "0.17 (×2): down, filled, 54% on Te, 44% on Mo", "0.20: down, filled, 79% on Te, 16% on Mo", "0.39: down, filled, 66% on Mo, 31% on Te", "1.36: down, empty, 69% on Mo, 30% on Te"], "r²SCAN+rVV10 with spin–orbit coupling": ["0.05 (×2): filled", "0.09 (×3): filled", "0.20 (×2): filled", "0.26: filled", "0.32: filled", "0.80: empty", "0.96: empty"]}, "charge_correction_eV": 2.63, "nearest_atoms": ["In 0.00 0.00 0.00", "Te 0.00 2.21 -1.81", "Te 0.00 2.21 1.81", "Te -1.95 -1.17 1.80", "Te 1.95 -1.17 1.80", "Te 1.95 -1.17 -1.80", "Te -1.96 -1.17 -1.80", "Mo -1.80 3.23 0.00", "Mo 1.80 3.23 0.00", "Mo 3.72 -0.10 0.00", "Mo -3.72 -0.10 0.00", "Mo 1.98 -3.23 0.00", "Mo -1.98 -3.23 0.00"], "next_states_found": [{"higher_by_eV": {"HSE06": 0.16}, "net_spin_μB": 3, "structure": "One In lies 0.05 Å sideways from a site of Mo, with 6 Te at 2.86 (×2), 2.89 (×2) and 2.93 (×2) Å. Its moments are opposed (a broken-symmetry state), so this isn't a true gap between multiplets."}]}], "lowest_neutral_shapes_of_the_search": [{"method": "r²SCAN+rVV10, roughly, in the small cell", "above_the_lowest_eV": 0.0, "net_spin_μB": 3, "structure": "One In lies on a site of Mo, with 6 Te at 2.90 Å."}, {"method": "r²SCAN+rVV10, roughly, in the small cell", "above_the_lowest_eV": 1.32, "net_spin_μB": 1, "structure": "One Mo lies in the sheet's middle plane, in a hollow, with 1 Mo at 2.69 Å, 1 In at 2.70 Å and 6 Te at 2.71 (×4) and 2.79 (×2) Å. One In lies 1.00 Å sideways from a site of Mo, with 3 Mo at 2.70, 2.85 and 3.04 Å and 4 Te at 2.77 (×2) and 3.08 (×2) Å. From it, that site's other neighbours are 2 Te at 3.50 Å. A site of Mo is empty, and around it Te–Te is 2.93 (×2), 3.48 (×2), 3.52, 3.60, 3.74 and 3.81 (×2) Å, against 3.54 and 3.59 Å in the perfect sheet. Those two sites are 3.54 Å apart, in one plane of atoms. Of the host's atoms, these have drawn together: Mo–Mo from 3.54 to 3.18 Å and Te–Te from 3.54 to 2.93 Å (×2)."}], "run_times": ["r²SCAN+rVV10 single point in our DFT code (36 atoms): 14 s on 4 vCPUs (AMD EPYC).", "r²SCAN+rVV10 rough relaxations of the search, up to eight in turn, in our DFT code, 22 runs (36 atoms): 48 to 4,323 s each on 4 vCPUs (AMD EPYC, Intel Xeon).", "relaxations with a learned potential, and not DFT (36 atoms): 15 s on one shared H100.", "relaxations with the learned potential PET-MAD, and not DFT (36 atoms): 64 s on 16 vCPUs (Intel Xeon).", "r²SCAN+rVV10 single point in our DFT code, 7 runs (108 atoms): 43 to 550 s each on 16 vCPUs (AMD EPYC, Intel Xeon).", "r²SCAN+rVV10 relaxation in our DFT code, 14 runs (108 atoms): 67 to 2,007 s each on 16 vCPUs (AMD EPYC, AMD EPYC 9755, Intel Xeon).", "HSE06 single point in our DFT code (108 atoms): 14 s on one H100.", "HSE06 relaxation in our DFT code, 18 runs (108 atoms): 19 to 56 s each on one H100.", "HSE06 search for a lower electronic state in our DFT code, 5 runs (108 atoms): 51 to 87 s each on one H100.", "r²SCAN+rVV10 search for a lower electronic state in our DFT code, 6 runs (108 atoms): 270 to 2,703 s each on 16 vCPUs (AMD EPYC, Intel Xeon).", "screened hybrid single point in our DFT code (108 atoms): 31 s on one H200.", "screened hybrid single point with a search for a lower electronic state in our DFT code, 5 runs (108 atoms): 125 to 193 s each on one H100.", "rev-vdW-DF2 single point in our DFT code (108 atoms): 26 s on 16 vCPUs (AMD EPYC).", "rev-vdW-DF2 relaxation with a search for a lower electronic state in our DFT code, 5 runs (108 atoms): 191 to 561 s each on 16 vCPUs (AMD EPYC, Intel Xeon).", "r²SCAN+rVV10 spin–orbit single point in our DFT code (108 atoms): 15 s on one H200.", "r²SCAN+rVV10 spin–orbit single point with a search for a lower electronic state in our DFT code, 5 runs (108 atoms): 56 to 68 s each on one H100."]}